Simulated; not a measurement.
{"formula": "NiO", "space_group": "Fm-3m", "property": "the optical frequencies, with the atoms that move in each", "method": {"name": "lattice dynamics at Γ, starting from the crystal as relaxed in optB88-vdW", "program": "VASP 6.6.1", "run_in": "optB88-vdW", "as_run": ["VASP calculated the vibrations at Γ from displacements in optB88-vdW, for the relaxed crystal, in its magnetic order and averaged over that order's domains."], "in_general": "The harmonic frequencies at the zone centre of the primitive cell are calculated in the ground state's own method and magnetic order, for a metal or an insulator. They leave out the longitudinal shift, anharmonicity and the rest of the zone, so they can't show that a crystal is stable. Against 15 or more crystals' measurements, r²SCAN's and HSE06's highest frequency was typically 2 or 3% off, more if soft. Our DFT code gives the force constants, or VASP the forces on displaced atoms, from which our own scripts take them. The scripts impose the crystal's symmetry and the acoustic sum rule, and find the modes."}, "notes": ["VASP calculated the vibrations at Γ from displacements in optB88-vdW, for the relaxed crystal, in its magnetic order and averaged over that order's domains."], "values": {"lowest_optical_vibration_at_Γ_in_cm⁻¹": 350, "highest_vibration_at_Γ_without_the_longitudinal_shift_in_cm⁻¹": 350}, "structure": {"cell": {"a": 4.183}, "sites": [["Ni", "4a", 0, 0, 0], ["O", "4b", 0.5, 0.5, 0.5]], "relaxed_in": "optB88-vdW", "starting_structure": "a measured one from the Crystallography Open Database"}, "notes_on_the_results": {"notes": ["Optical vibrations at Γ in cm⁻¹: 350 (×3). Its kinetic energy is 79% O and 21% Ni. In a polar crystal these are the transverse frequencies.", "Each element's frequency in cm⁻¹, if one of its atoms moved in every primitive cell, all in step, with the other atoms held, as a root mean square over sites and directions: Ni 162 and O 311. That leaves out the forces between an atom and its own copies, the nearest 3.0 Å away, so an atom that moved alone could be far faster. The root mean square of all the frequencies at Γ, with the three acoustic ones as zero, is 248 cm⁻¹."]}, "run_times": {"this_calculation": ["VASP, optB88-vdW forces in one displaced cell for Γ phonons, 2 runs (4 atoms, 784 k-points, spin-polarised): 2.1 to 2.2 min each on 16 vCPUs (AMD EPYC)."]}}